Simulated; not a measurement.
{"step": "SiCl3N(C(CH3)(NCH3))(CH3)* → SiCl2N(C(CH3)(NCH3))(CH3)* + Cl*", "face": "CoSi₂(110)", "about": "Part of a network of reactions for the thermal atomic layer deposition of CoSi2 on itself. The slab was cut from the crystal at rev-vdW-DF2's lattice (a = 5.349 Å), and is 7.6 Å thick, with its lowest 60% of atoms held and Co and Si outermost. In rev-vdW-DF2 its surface energy is 16% above that of the lowest face that was tried, (111), at chemical potentials midway between those of the film's equilibria with its two neighbouring solids. In rev-vdW-DF2's tests of this slab with Cl, CO and an adatom, a finer k-mesh than the energies' moved an energy of adsorption by up to 0.03 eV (1.8%), a wider cell (where the site was the same) by 0.02 eV (1.3%), and more held layers by 0.03 eV (1.8%), where the percentages are of those energies' mean size.", "method": "Plane-wave PAW DFT in our DFT code. rev-vdW-DF2 made the structures and vibrations, from starts that learned potentials proposed, and r²SCAN+rVV10, optB88-vdW and RPBE are single points on those structures. optB88-vdW is close kin to rev-vdW-DF2, so their agreement shows little, and RPBE has no dispersion, so it binds large fragments too weakly. A star marks what is adsorbed. Each fragment is alone in its cell on a clean face, where a film that grows is crowded and rough. Energies are electronic, with no zero-point energy unless they say so. The slab is Co40Si80, with its lowest 72 atoms held, in a cell of 1.62 nm² by 27.5 Å, with a dipole correction. Its k-mesh is 2×2 shifted for structures and 2×2 shifted for energies, which are extrapolated from a Gaussian smearing of 0.2 eV. Each energy had a search for lower electronic states. rev-vdW-DF2's also tested for a magnet, and the other methods have spin only where it found one. Wavenumbers are with the slab held still, so by the reduced mass the stretch of a bond to one of its atoms is too low, by up to about half where that atom is much the lighter. Reactants and products are each at their lowest found, and apart, from runs that aren't among those timed here. For a metal complex that any cycle doses, a whole silane, H2, O2, O3 and N2O, that is only among the forms in which it lands from the gas. Free molecules and solids were relaxed in rev-vdW-DF2 too, in cells and meshes of their own, and each method has one cutoff for them and the slab. Atoms count as bonded within 1.22 times the sum of their covalent radii plus 0.1 Å, and hollows of different stacking aren't told apart.", "search": "The learned potential PET-MAD began 18 scans and 40 guesses with the bonds half made, and refined the lowest, which it also tried at 24 other places. Another learned potential climbed from 32 copies of the lowest tops. DFT tried 3 of the lowest paths, and a lower one may exist. Moves between sites and conformers are taken to be faster than the step. One calculator jumped between all these structures, which is the likely cause of any warning on its trajectory's energy.", "known_errors": ["Against 15 barriers of small molecules on Ru, Rh, Ir and NiAl, derived from measurements (three are those of functionals that match molecular beams, one of them RPBE), the mean absolute error was 0.41 eV (46% of the mean size) in rev-vdW-DF2, 0.50 (55%) in r²SCAN+rVV10, 0.35 (39%) in optB88-vdW and 0.16 (18%) in RPBE. On average rev-vdW-DF2 put the 7 from the gas 0.56 eV (77%) too low, the 5 splittings on the surface 0.29 eV (31%) too low and the 3 recombinations 0.28 eV (22%) too high. In rev-vdW-DF2, 29 differences between them of over 0.2 eV (0.87 on average) were 58% off, and 86% had the right sign. So rev-vdW-DF2 missed our pass mark (0.2 eV and 25%, with differences under 50% off and 85% right in sign). RPBE met it. Trends between faces are barely tested. No measured case had a halogen, a precursor or a large ligand, or was on Mo or a silicide.", "A random 162 steps were searched again on PET-MAD alone, about three times as hard and from another seed. In rev-vdW-DF2 its top was over 0.1 eV lower (about 14% of a typical barrier) in 24, and that much higher in 11. Only 10 of the lower ones were converged saddles that lead to the products, and those were at most 0.5 eV lower.", "As a test of the program alone, VASP made r²SCAN+rVV10 single points on the same structures for 1099 steps of smaller fragments without spin. Its barriers differed from our DFT code's by a mean 0.004 eV (0.6% of their mean size), and by at most 0.03."], "outcome": "The top is a saddle that was converged on DFT's forces, with a negative curvature along its mode. DFT relaxations from its two sides gave the structures before and after it. Those could stop at 0.05 eV/Å, so either may be a shelf and no true minimum. The saddle's mode hardly changes the reacting Si–Cl distance, so it's mainly another motion, such as a turn, a slide or an approach to the slab.", "top_above_the_reactants_eV": {"rev-vdW-DF2": 0.4, "r²SCAN+rVV10": 0.33, "optB88-vdW": 0.47, "RPBE": 1.2, "range": "0.87 eV, 145% of their mean size (0.14 eV without RPBE)"}, "top_above_the_free_molecule_eV": {"rev-vdW-DF2": -0.33, "r²SCAN+rVV10": -0.57, "optB88-vdW": -0.4, "RPBE": 1.66, "range": "2.23 eV, 301% of their mean size (0.24 eV without RPBE)", "signs": "differ, but only by RPBE's"}, "reaction_energy_eV": {"rev-vdW-DF2": -1.54, "r²SCAN+rVV10": -1.85, "optB88-vdW": -1.35, "RPBE": -0.47, "range": "1.38 eV, 106% of their mean size (0.50 eV without RPBE)", "signs": "agree"}, "rates": {"about": "By transition-state theory, at kT/h over the highest in free energy of the top and the two sides, with no tunnelling, diffusion or count of equivalent paths. Where two fragments meet, a constant is per site, and is to be multiplied by both coverages. The adsorbate's atoms vibrate harmonically on a rigid slab, with imaginary modes and those under 50 cm⁻¹ raised to that, which understates the entropy of what is loosely bound.", "°C": [200, 300, 400], "forward": {"rev-vdW-DF2_zero_point_change_to_the_top_eV": -0.02, "rev-vdW-DF2_prefactor_over_the_top_at_300_°C_per_s": "2.7e+11", "log10_rate_constant_per_s": {"rev-vdW-DF2": [7.4, 8.1, 8.6], "r²SCAN+rVV10": [8.1, 8.6, 9.1], "optB88-vdW": [6.6, 7.5, 8.1], "RPBE": [-1.2, 1.0, 2.5], "range": [9.3, 7.6, 6.6], "range_without_RPBE": [1.5, 1.1, 1.0]}}, "backward": {"rev-vdW-DF2_zero_point_change_to_the_top_eV": 0.0, "rev-vdW-DF2_prefactor_over_the_top_at_300_°C_per_s": "2.3e+13", "log10_rate_constant_per_s": {"rev-vdW-DF2": [-7.3, -3.7, -1.1], "r²SCAN+rVV10": [-9.9, -5.8, -2.9], "optB88-vdW": [-6.1, -2.6, -0.2], "RPBE": [-4.5, -1.3, 0.9], "range": [5.4, 4.5, 3.8], "range_without_RPBE": [3.8, 3.2, 2.7]}}, "from_the_gas": {"about": "Of an ideal gas that is trapped at every collision, and then either leaves or takes this step, on 15 sites a nm².", "collisions_per_site_and_s_at_10_Pa": [5400.0, 5000.0, 4600.0], "log10_chance_per_collision": {"rev-vdW-DF2": [-4.8, -5.3, -5.6], "r²SCAN+rVV10": [-2.3, -3.2, -3.8], "optB88-vdW": [-4.0, -4.6, -5.0], "RPBE": [-26.0, -22.8, -20.5], "range": [23.7, 19.6, 16.7], "range_without_RPBE": [2.5, 2.1, 1.8]}}}, "in_rev-vdW-DF2": {"apart": {"SiCl3N(C(CH3)(NCH3))(CH3)*": "N to 1 Co", "SiCl2N(C(CH3)(NCH3))(CH3)*": "N to 1 Co and 1 Si; C to 1 Co; N to 1 Si; Si to 1 Co and 1 Si", "Cl*": "Cl to 1 Co and 1 Si"}, "along_the_path": {"before": {"eV_against_the_top_on_the_structures_mesh": -0.13, "parting_Si16–Cl17_Å": 2.03, "bonded": "N to 1 Si"}, "top": {"eV_against_the_top_on_the_structures_mesh": 0.0, "parting_Si16–Cl17_Å": 2.1, "bonded": "N to 1 Si; N to 1 Co"}, "after": {"eV_against_the_top_on_the_structures_mesh": -1.22, "parting_Si16–Cl17_Å": 3.76, "bonded": "N to 1 Si; N to 1 Co; Si to 1 Co and 1 Si; Cl to 1 Co and 1 Si"}}, "at_the_top": {"bonds_to_the_slab_Å": {"N5–Si(s)": [1.93], "N11–Co(s)": [2.17]}, "own_bonds_Å": {"C1–N5": 1.47, "N5–C6": 1.31, "C6–C7": 1.5, "C6–N11": 1.44, "N11–C12": 1.51, "N11–Si16": 1.83, "Si16–Cl17": 2.1, "Si16–Cl18": 2.05, "Si16–Cl19": 2.1}, "bader_charge_e": -0.3, "bader_charges_e": {"C1": 0.29, "N5": -1.33, "C6": 0.88, "C7": 0.02, "N11": -1.35, "C12": 0.24, "Si16": 2.73, "Cl17": -0.7, "Cl18": -0.73, "Cl19": -0.73}, "work_function_eV": {"clean": 5.1, "with_it": 4.1}, "d_band_centre_of_the_bonded_atoms_when_clean_eV": -1.15, "largest_move_of_a_slab_atom_Å": 0.22, "wavenumbers_cm-1": "89i 34 50 61 81 100 113 122 141 159 177 188 204 206 223 239 249 297 319 353 391 419 454 500 529 544 569 654 762 917 973 991 1060 1073 1093 1106 1131 1217 1348 1380 1391 1404 1416 1422 1429 1432 1451 1498 2926 2930 2949 2991 3007 3024 3030 3038 3108", "structure_Å": "C1 0.00 0.00 2.50; H2 0.28 -0.69 1.70; H3 0.78 -0.03 3.28; H4 -0.96 -0.33 2.92; N5 -0.08 1.36 1.95; C6 -0.46 2.32 2.77; C7 -1.08 1.99 4.09; H8 -0.42 1.35 4.69; H9 -2.02 1.43 3.92; H10 -1.31 2.88 4.69; N11 -0.31 3.69 2.34; C12 -1.39 4.60 2.86; H13 -1.23 5.59 2.42; H14 -1.37 4.69 3.96; H15 -2.36 4.23 2.51; Si16 1.33 4.30 2.89; Cl17 1.82 6.32 2.64; Cl18 2.82 2.90 2.71; Cl19 1.11 4.36 4.98; Si(s) -0.18 1.61 0.04; Co(s) -0.09 3.91 0.20"}}, "notes": ["SiCl3N(C(CH3)(NCH3))(CH3)* is taken as it lands from the gas, with no full bond from its Si to the slab. A form with one may be much lower, and may be the one in which it lands on another face.", "Whatever has over nine atoms other than H is in a wider cell than the rest. Each energy is taken against its own cell's clean slab.", "In RPBE the reactant lies above the free molecule at this structure, so that method's rates here mean little."], "run_times": ["a search for a fragment's poses with the learned potential PET-MAD (139 atoms): 2,121 s on 16 vCPUs (AMD EPYC).", "a search for a step's saddles with the learned potential PET-MAD (139 atoms): 4,077 s on 16 vCPUs (AMD EPYC).", "rev-vdW-DF2 search for a saddle and its ends in our DFT code, with the learned potential PET-MAD choosing the steps, 2 runs (139 atoms): 2,920 to 5,132 s each on 16 vCPUs (AMD EPYC, Intel Xeon).", "rev-vdW-DF2 relaxation of a slab in our DFT code (120 atoms): 55 s on 16 vCPUs (AMD EPYC).", "rev-vdW-DF2 single point on a slab in our DFT code, with a search for lower electronic states, 3 runs (120 to 139 atoms): 70 to 412 s each on 16 vCPUs (AMD EPYC, Intel Xeon).", "r²SCAN+rVV10 single point on a slab in our DFT code, with a search for lower electronic states, 2 runs (120 to 139 atoms): 239 to 582 s each on 16 vCPUs (AMD EPYC, Intel Xeon).", "optB88-vdW single point on a slab in our DFT code, with a search for lower electronic states, 2 runs (120 to 139 atoms): 33 to 101 s each on 16 vCPUs (AMD EPYC, Intel Xeon).", "RPBE single point on a slab in our DFT code, with a search for lower electronic states, 2 runs (120 to 139 atoms): 49 to 55 s each on 16 vCPUs (AMD EPYC).", "searches for saddles and their ends with a learned potential, and not DFT (139 atoms): 19 s on one shared H100.", "rev-vdW-DF2 force constants of an adsorbate by finite differences in our DFT code, 4 runs (139 atoms): 913 to 2,421 s each on 16 vCPUs (AMD EPYC, Intel Xeon)."]}